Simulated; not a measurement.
{"formula": "MgAl2O4", "space_group": "Fd-3m", "property": "point defect", "of": {"defect": "Mg on Al's site"}, "method": {"name": "r²SCAN supercell at one k-point, searched from several starting structures in PBEsol, corrected for its size, and set against HSE06's band edges, with the energies of the states that are stable or nearly so from a larger supercell of 182 atoms", "program": "VASP 6.6.1, with our DFT code for the band edges and the permittivity, and pydefect 0.10.1 for the correction", "known_error": "This sort of defect wasn't checked systematically, but donors' levels deeper than 0.1 eV were 0.4 eV from measured ones on average, and anion vacancies' 0.6 eV, and localised holes were up to 0.8 eV too deep; formation energies were 0.5 eV off for Schottky and Frenkel pairs, nearly all in halides, and a like calculation of neutral oxygen vacancies was 0.8 eV off; those tests had no larger supercell."}, "notes": ["Charges from +1 to −1 were calculated, in a supercell of 84 atoms whose images lie 9.9 Å apart. There, at one mean-value k-point, away from Γ, VASP relaxed eleven defect structures with PBEsol, and then, with r²SCAN, the best at each charge that the defect held. A relaxation stops, often at its first step in the second functional, once it is predicted to gain under 4 meV more in the first or 8 meV in the second, and that gain is counted. One that runs out of steps may have up to 50 meV left. The size correction (after Kumagai and Oba) uses a static permittivity of 7.9.", "The remaining notes are on the crystal's structure and ground state.", "The gap in r²SCAN is typically 20 to 30% too narrow, by our tests."], "caution": "Some of these results are doubtful; see the notes after them.", "structure": {"origin_choice": 2, "cell": {"a": 8.085}, "sites": [["Mg", "8a", 0.125, 0.125, 0.125], ["Al", "16d", 0.5, 0.5, 0.5], ["O", "32e", 0.2636, 0.2636, 0.2636]], "relaxed_in": "r²SCAN", "starting_structure": "a measured one from the Crystallography Open Database"}, "values": {"host_band_gap_eV": 7.18, "stable_charges": [0, -1], "further_charges_may_be_stable": true, "transition_levels": [{"charges": "0/-1", "above_valence_band_eV": 1.67, "below_conduction_band_eV": 5.51, "kind": "hole localised at the defect"}], "formation_energy_with_fermi_level_at_valence_band_top_eV": {"+1": 2.18, "0": 1.72, "-1": 3.39}, "formation_energy_with_fermi_level_in_mid_gap_eV": -0.2, "growth_for_these_energies": {"favours_the_defect": "most", "chemical_potentials_from_elements_at_0_K_eV": {"Mg": -4.85, "Al": -6.77}, "in_equilibrium_with": ["O₂ gas at 1000 K and 1 bar", "solid MgO from the Materials Project"]}, "opposite_growth": {"chemical_potentials_from_elements_at_0_K_eV": {"Mg": -0.72, "Al": 0.0}, "in_equilibrium_with": ["elemental Al", "solid Al₂O₃ from the Materials Project"], "adds_to_formation_energy_eV": 2.64}, "unpaired_electrons": {"0": 1, "-1": 0}, "capture_of_a_carrier": {"charge_before": 0, "captures": "electron", "zero_phonon_line_eV": 5.51, "relaxation_energy_eV": 1.36, "mean_phonon_energy_meV": 73, "huang_rhys_factor": 18.6, "classical_barrier_to_nonradiative_capture_eV": 3.15, "emission_peak_if_radiative_eV": 4.15, "emission_width_at_300_K_eV": 0.79}}, "ground_state": {"method": "r²SCAN", "program": "our DFT code", "energy_above_hull_meV_per_atom": 0, "magnetic_order": "none"}, "notes_on_the_results": {"notes": ["Aligned by the mean electrostatic potential, HSE06's valence-band top lies 0.86 eV below r²SCAN's, and its conduction-band bottom 0.11 eV above r²SCAN's, whose gap is 6.20 eV with the supercell's settings. Unless it is said below, a deep level stays put while those edges move, so its depth changes by that edge's shift.", "With r²SCAN, VASP also relaxed the states that are stable or nearly so in a larger supercell, of 182 atoms whose images lie 12.8 Å apart, and corrected them likewise. That changed their energies by −0.01 eV at 0 with the hole trapped and −0.04 eV at −1. The results include those changes, while the structures, the relaxation that follows a capture and any other state's energy are the first cell's. Counting from the valence-band top, the first cell alone gave (0/−1) at 1.69 eV.", "At the level (0/−1) the hole is localised on a single O (one with 2 Al and 2 Mg neighbours). Its energy is taken from the orbital that it empties, in the distorted cell with that orbital filled, since r²SCAN would spread it out, and moves with the valence-band top from r²SCAN to HSE06. It isn't known whether the defect can turn positive, since no starting structure put a second hole into the first one's distortion.", "At a charge of −1, it has 6 O at 2.04 Å, where Al had 6 O at 1.92 Å. At a charge of 0 the defect has the localised hole. 74% of its orbital is on one O. The O's 2 bonds to Al, of 1.88 Å, lengthen by 0.09 Å, and its 2 bonds to Mg, of 1.91 to 2.04 Å, lengthen by between 0.09 and 0.24 Å.", "At a charge of +1 it or the atoms near it can rearrange, but the best such structure that was found misses being stable by 0.45 eV where it comes nearest: it has 6 O at 1.93 to 2.04 Å, where Al had 6 O at 1.92 Å, and 2 O atoms have moved 0.7 Å off their sites.", "At a charge of 0 the defect can capture an electron from the conduction-band bottom, which frees 5.51 eV. The atoms then move, by 1.5 amu^½ Å in mass-weighted distance, and give 1.36 eV to phonons, so the emission peaks at 4.15 eV. Of that relaxation, 0.44 eV is the correction for the cell's size, mostly for the ions' polarisation beyond it. The motion and its forces are only those within the cell. By the forces that set off that motion, the phonons' mean energy is 73 meV, and so the Huang–Rhys factor is 19. That makes the band 0.74 eV wide at half its height in the cold, and 0.79 eV at 300 K. The two states' parabolas cross 3.2 eV up, which is the classical barrier to capture without light. Any error in HSE06's gap passes into these energies. Stiff modes rule the phonons' mean energy, so the Huang–Rhys factor is a lower bound. In our tests in GaN, this method's emission peaks were 0.15 to 0.9 eV too low.", "By this method a hole also traps itself in the perfect crystal, by 0.67 eV, so no more than the rest of its depth binds it to the defect.", "O₂ is taken as no richer than at 1000 K and 1 bar, and all else is at 0 K. With the Fermi level less than 3.79 eV below the conduction-band bottom its energy is below zero, so it would form until it had pushed the Fermi level back.", "Only the nearest neighbours are listed, so longer bonds may be left out. HSE06 often makes so wide a gap too narrow, by a few tenths of an eV or, in the widest, by over 2 eV, so levels may lie further from one edge or both than is given, and one just inside the true gap may be missed. The edges' error also passes into the formation energies of charged states, and of those with a shallow or localised carrier."]}, "run_times": {"this_property": ["Our DFT code, r²SCAN single point (14 atoms, 4×4×4 k-mesh): 5 s on 4 vCPUs (AMD EPYC).", "Our DFT code, HSE06 single point with band energies (14 atoms, 4×4×4 k-mesh, bands at 1 k-point): 14 s on 16 vCPUs (AMD EPYC).", "Our DFT code, r²SCAN single point with band energies (14 atoms, 5×5×5 k-mesh, bands at 4 k-points): 4 s on 4 vCPUs (AMD EPYC).", "Our DFT code, r²SCAN DFPT Γ-point phonons, permittivity and Born charges with their ground state (14 atoms, 4×4×4 k-mesh, 4×4×4 k-mesh for the density and further k-points of its own for the field's response): 30 s on 4 vCPUs (AMD EPYC).", "pydefect, finite-size charge corrections, 18 runs: 2 to 5 s each on 4 vCPUs (AMD EPYC), summing to 43 s.", "Its runs, timed or not, include those on the perfect crystal, and any on an element, but not those behind its hull of competing phases."]}}